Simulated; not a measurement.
{"material": "rutile TiO₂ with 2 Ba for Ti and 2 O vacancies in 8 formula units, in the lowest arrangement found, stress-free", "wanted": "its permittivity, soft modes and gap, as a capacitor's dielectric", "series": ["rutile TiO₂ with 2 M for Ti and 2 O vacancies in 8 formula units, in the lowest arrangement found, stress-free: M changes", "rutile TiO₂ with n times 1 Ba for Ti and 1 O vacancy, in the lowest arrangement found, stress-free: the share changes"], "method": "Plane-wave PAW DFT in VASP 6.6.1 (a patched build, r10 and r13), at 0 K and without spin, in a neutral periodic cell, Ti₆Ba₂O₁₄. It has a cutoff of 600 eV, mostly the GW potentials, a correction for Pulay stress, and 16 k-points, moved a quarter of a step off Γ. The learned potential PET-MAD relaxed all 96 distinct arrangements of the added and missing atoms. It then searched for distortions from 222 shaken starts, and PBEsol relaxed its lowest minimum. The arrangements had two searches, of which the second and longer favoured symmetric ones, and replaced the first only if PBEsol put it 3 meV per formula unit lower. As the cell repeats, its added Ba atoms form endless sheets of sites under 4.7 Å apart. Each functional relaxed the atoms and the lattice itself, and went on downhill wherever a vibration at Γ was unstable, alone or with a strain, whose stiffness was taken from the learned potential. So only distortions with this cell's period were tried. Since the functionals then had different forms of the rutile cell, PBEsol relaxed another functional's form too. That gave no minimum of this phase over 0.5 meV per formula unit below the one that each functional already had, which may be such a form itself. Force constants are by central differences: along all 63 directions in PBEsol, and along the soft and polar ones (24 in r²SCAN+rVV10) in the others, with PBEsol's between the rest. Optical permittivities and Born charges are by perturbation theory, which VASP doesn't have for meta-GGAs. So each permittivity that is labelled r²SCAN+rVV10 has that functional's structure and forces, but PBEsol's optical part and Born charges on that structure. For fields of 1 MV/cm, the atoms are relaxed at fixed strain under the field's forces on their zero-field Born charges, with the symmetry that the field leaves. Gaps are on a finer mesh through Γ. A hybrid's is for the r²SCAN+rVV10 structure, as PBEsol's gap there plus the hybrid's change from it on a coarse mesh. The dielectric-dependent hybrid is PBE0 with its share of exact exchange set to 1 over PBEsol's mean optical permittivity there.", "definitions": "Permittivities are relative and at fixed strain, for one domain with classical ions at 0 K, and have no part from moving walls, hopping defects or carriers. a, b and c are the conventional axes of the ideal rutile structure, as this cell deforms them. Where it shears them, values along a, b and c are along the three perpendicular directions that lie nearest to them. A mean is a third of the trace. A numerical range is for every force constant being 0.1 eV/Å² stiffer or softer, and a permittivity is given as over a value where a direction that carries a dipole is too flat to resolve. The permittivity between two fields is the change in electric displacement over the change in field, each applied to the relaxed cell. An axis's soft mode is the lowest transverse vibration that gives at least a tenth of the ions' permittivity along it, or else the one that gives most. Where several give about a tenth, a slight change in the forces can change which that is. A negative frequency is an imaginary one. A polar distortion is one that allows a polarisation which the ions on their ideal sites wouldn't, and may be only a dopant's off-centring. Shifts are from the nearest ideal sites, less the anions' mean shift. Their polarisation has no part from the electrons, and includes that of the atoms that move around a dopant or vacancy, which isn't ferroelectricity. Space groups hold within 0.012 Å, and coordinations are Hoppe's effective ones. A cell's framework is the bonds of the cations on Ti's sites, up to 1.3 times each one's mean length. The cell counts as its phase while it keeps most of the ideal framework's bonds, gains few others, and keeps roughly its shape, so it may be tilted, distorted, or rebuilt around a dopant.", "known_errors": ["Against measurements, where the first method is judged by marks that were set beforehand. In these checks alone, a cell with any polar distortion counts as having a 1/ε of 0, since none of the measured crystals is ferroelectric.", "1/ε of rutile, anatase, SnO₂ and GeO₂ at room temperature, in r²SCAN+rVV10, PBEsol and the LDA: 7 values are off by a mean 27%, 31% and 21%, or with signs −23%, −31% and −19% (mark 20%). That misses.", "1/ε of rutile, titanates and BaZrO₃ under 50 K, in r²SCAN+rVV10, PBEsol and the LDA: 6 values are off by a mean 32%, 49% and 31%, or with signs −27%, −49% and −2.7% (mark 20%). That misses.", "1/ε between undoped oxides or their axes, in r²SCAN+rVV10, PBEsol and the LDA: 20 changes are off by 23%, 24% and 26% of their mean size (mark 50%); the sign is right in 20, 20 and 20 of 20 (mark 80%). That passes. Scored again afterwards, with each polar cell's own permittivity: 20 changes are off by 24%, 26% and 26% of their mean size; the sign is right in 20, 19 and 20 of 20.", "1/ε with doping or alloying, in rutile, perovskites and MgO, where Al in rutile has only a sign, in r²SCAN+rVV10, PBEsol and the LDA: 7 changes are off by 132%, 122% and 136% of their mean size (mark 50%); the sign is right in 8, 5 and 7 of 10 (mark 80%). That misses. Scored again afterwards, with each polar cell's own permittivity: 7 changes are off by 62%, 72% and 63% of their mean size; the sign is right in 8, 6 and 7 of 10.", "SrTiO₃'s permittivity between ±1 MV/cm at room temperature, from a fit that is probably extrapolated, and which of two directions in rutile a field lowers more, in r²SCAN+rVV10, PBEsol and the LDA: 1 value is off by 39%, 54% and 17%, or with signs 39%, 54% and 17% (mark 30%); the sign is right in 1, 1 and 1 of 1 (mark 100%). That misses.", "Undoped oxides' soft modes at room temperature, in r²SCAN+rVV10, PBEsol and the LDA: 11 values are off by a mean 17%, 27% and 15%, or with signs −14%, −27% and −9% (mark 15%). That misses.", "Undoped oxides' lattice constants at room temperature, in r²SCAN+rVV10, PBEsol and the LDA: 12 values are off by a mean 0.2%, 0.3% and 1.2%, or with signs −0.2%, −0.3% and −1.2% (mark 0.5%). That passes.", "Undoped oxides' optical permittivity, which for the first method is PBEsol's on its structure, in r²SCAN+rVV10, PBEsol and the LDA: 7 values are off by a mean 15%, 16% and 15%, or with signs 15%, 16% and 15% (mark 10%). That misses.", "Undoped oxides' gaps, mostly optical ones, in HSE06, the dielectric-dependent hybrid, r²SCAN+rVV10, PBEsol and the LDA: 18 values are off by a mean 8%, 6%, 29%, 42% and 40%, or with signs −2.6%, 3.0%, −29%, −42% and −40% (mark 10%); 11 changes are off by 38%, 20%, 38%, 48% and 43% of their mean size (mark 50%); the sign is right in 10, 11, 10, 9 and 10 of 11 (mark 80%). That passes.", "Undoped rutile TiO₂ is much too soft here. Its permittivity in r²SCAN+rVV10 is about 270 along a and 440 along c, against a measured 90 and 167 at room temperature, and 115 and 251 at 4 K (Samara and Peercy). So it probably turns polar too readily with strain or dopants. In PBEsol even the stress-free crystal distorts, by its vibration at (½, ½, ¼), which the real one doesn't.", "A ferroelectric cell's permittivity is that of one frozen domain. So a dopant or strain that makes it more polar can lower it here, and yet raise it at room temperature, by bringing the Curie point nearer. No such permittivity has a check against measurements.", "A finer k-mesh moved a soft mode's force constant by up to 0.1 eV/Å² in rutile, anatase and SrTiO₃, which is about 3% of a permittivity of 100, and 30% of one of 1,000. Equivalent axes can differ by as much. Four cases were repeated whole on finer meshes, which moved their gaps by under 1%.", "In the first 63 repeats in Quantum ESPRESSO, with other potentials, PBEsol's 1/ε differed by a median 3%. Soft crystals differed more: KTaO₃'s permittivity was about 330 here and 2,500 there, and BaO's 109 and 75.", "A doped cell is one arrangement, and not an average over them. So the arrangement, and the cell's shape, can decide the sign of a change, and of a trend with the share.", "The learned potential slightly favours polar forms. Of the first 135 cells that were searched again from another seed, two ended lower, by 1 and 4 meV per formula unit. "], "doubts": ["Some of these results are doubtful; see the notes after them."], "static_permittivity_along_a_b_c": {"PBEsol": [16.5, 16.5, 20.9]}, "mean_static_permittivity": {"PBEsol": 17.9}, "principal_static_permittivities": {"PBEsol": [11.5, 20.9, 21.4]}, "optical_permittivity_along_a_b_c": {"PBEsol on the r²SCAN+rVV10 structure": [4.83, 4.89, 5.2], "PBEsol": [4.55, 4.55, 5.03]}, "along each form's most polarisable axis (a in r²SCAN+rVV10; c in PBEsol)": {"static_permittivity's_numerical_range": {"PBEsol": [20.6, 21.2]}, "permittivity_between_fields_of_±1_MV_per_cm": {"PBEsol": 20.8}, "polarisation_gained_in_each_field_uC_per_cm2": {"PBEsol": [1.75, 1.76]}, "energy_stored_in_each_field_J_per_cm3": {"PBEsol": [0.86, 0.88]}}, "soft_mode_along_a_b_c_per_cm": {"PBEsol": [195, 195, 174]}, "its_share_of_the_ions'_permittivity": {"PBEsol": [0.11, 0.11, 0.29]}, "the_cell's_lowest_and_highest_optical_vibration_per_cm": {"PBEsol": [76, 854]}, "gap_eV": {"r²SCAN+rVV10": 3.43, "PBEsol": 3.13, "HSE06": 4.65, "dielectric-dependent hybrid": 4.93}, "dielectric-dependent_hybrid's_share_of_exact_exchange": 0.201, "no_value": {"LDA": "In the LDA it relaxed into another structure. Its framework lost 2 of its 42 bonds and gained 8, and its cell stretched 30% more one way than another.", "r²SCAN+rVV10": "It's a saddle, from which it falls by 1.5 meV per formula unit into another structure, so nothing is given in which the ions move."}, "space_group": {"r²SCAN+rVV10": "C2, with a polar distortion", "PBEsol": "Ima2, with a polar distortion"}, "a_b_c_A": {"r²SCAN+rVV10": [4.951, 4.585, 3.394], "PBEsol": [4.871, 4.871, 3.427]}, "angles_deg": {"r²SCAN+rVV10": [90.0, 90.0, 74.8], "PBEsol": [90.0, 90.0, 73.2]}, "volume_per_formula_unit_A3": {"r²SCAN+rVV10": 37.19, "PBEsol": 38.93}, "mean_polar_shift_of_Ti_along_a_b_c_A": {"r²SCAN+rVV10": [0.0, 0.0, -0.1], "PBEsol": [0.0, 0.0, -0.143]}, "polarisation_of_the_ions'_shifts_by_formal_charges_uC_per_cm2": {"r²SCAN+rVV10": 10.6, "PBEsol": 17.2}, "saddles_that_it_left": {"r²SCAN+rVV10": ["Ima2, with a vibration that is unstable only if the strain follows, for a gain of 9.56 meV per formula unit"]}, "what_explains_them_in_r²SCAN+rVV10": {"by_element": {"Ti": {"mean_bond_A": 1.876, "shortest_bond_A": 1.776, "coordination": 4.4, "largest_shift_A": 1.04, "mean_PBEsol_born_charge_along_a_b_c_e": [4.57, 4.7, 5.34]}, "Ba": {"mean_bond_A": 2.68, "shortest_bond_A": 2.579, "coordination": 7.5, "largest_shift_A": 0.75, "mean_PBEsol_born_charge_along_a_b_c_e": [3.0, 2.89, 2.56]}, "O": {"largest_shift_A": 1.03, "mean_PBEsol_born_charge_along_a_b_c_e": [-2.39, -2.43, -2.65]}}, "framework's_bonds": {"ideal": 42, "lost": 2, "new": 6}, "cations_on_the_sites_beside_each_anion_vacancy": ["Ti Ti Ti", "Ti Ti Ti"], "valence_edge": {"over_the_mean_potential_at_the_oxygen_cores_eV": 122.11, "elements'_shares": {"O": 0.96}}, "conduction_edge": {"over_the_mean_potential_at_the_oxygen_cores_eV": 125.54, "elements'_shares": {"Ti": 0.93, "O": 0.07}}}, "changes": {"from": "rutile TiO₂, stress-free", "1000 over the mean static permittivity": {"PBEsol": 53.6, "methods_agree_on_the_sign": "only one method"}, "the permittivity between fields of ±1 MV/cm along the most polarisable axis": {"PBEsol": -394.2, "methods_agree_on_the_sign": "only one method"}, "the gap, in eV": {"r²SCAN+rVV10": 1.22, "PBEsol": 1.26, "HSE06": 1.25, "dielectric-dependent hybrid": 1.93, "methods_agree_on_the_sign": "yes"}}, "r²SCAN+rVV10_structure": {"cell_A": [[5.572, 5.137, 0.0], [4.258, -3.939, 0.0], [-4.915, -0.599, -6.789]], "fractional_positions": {"Ti": "0.5303 0.8739 0.8060; 0.0370 0.6248 0.2444; 0.7757 0.4321 0.8060; 0.2295 0.2254 0.4861; 0.7074 0.1196 0.2444; 0.7566 0.7607 0.4861", "Ba": "0.0874 0.9999 0.9817; 0.3943 0.4818 0.9817", "O": "0.4006 0.0775 0.6826; 0.4448 0.5233 0.6990; 0.9814 0.7357 0.4671; 0.1859 0.3825 0.3073; 0.1905 0.9075 0.3002; 0.0486 0.5072 0.9792; 0.7820 0.1051 0.6826; 0.7542 0.6757 0.6990; 0.9857 0.2313 0.4671; 0.6214 0.4248 0.3073; 0.4306 0.9721 0.9792; 0.7780 0.0245 0.0464; 0.6097 0.8927 0.3002; 0.7684 0.5220 0.0464"}}, "notes_on_the_results": {"doubts": ["The rutile cell ends in another form in r²SCAN+rVV10 than in PBEsol, so their values are for different structures, in which some distances differ by about 0.9 Å or more, even at one volume.", "From some starts the learned potential relaxed the rutile cell into another structure, which it put about 433 meV per formula unit lower, so that cell is probably only metastable.", "The rutile cell is partly rebuilt, since in r²SCAN+rVV10 its framework has 6 bonds that the ideal phase lacks.", "The rutile cell is partly rebuilt, since in PBEsol its framework has 4 bonds that the ideal phase lacks.", "The rutile cell is at the edge of what counts as that phase, since in r²SCAN+rVV10 its bonds or its shape have changed by more than the search itself allowed.", "The functionals end in different space groups, which adds to their differences."]}, "run_times": ["a search with the learned potential PET-MAD, 4 runs (22 atoms): 338 to 412 s each on 16 vCPUs (AMD EPYC, Intel Xeon).", "a search with the learned potential PET-MAD, 4 runs (22 atoms): 288 to 618 s each on 32 vCPUs (AMD EPYC).", "PBEsol relaxation in VASP, 8 runs (22 atoms): 55 to 909 s each on 16 vCPUs (AMD EPYC, Intel Xeon).", "PBEsol forces on displaced atoms in VASP, 6 runs (22 atoms): 984 to 1,584 s each on 16 vCPUs (AMD EPYC, Intel Xeon).", "r²SCAN+rVV10 relaxation in VASP, 13 runs (22 atoms): 499 to 1,461 s each on 16 vCPUs (AMD EPYC, Intel Xeon).", "PBEsol permittivity and Born charges by perturbation theory in VASP, 3 runs (22 atoms): 779 to 1,301 s each on 16 vCPUs (AMD EPYC, Intel Xeon).", "r²SCAN+rVV10 forces on displaced atoms in VASP, 13 runs (22 atoms): 817 to 1,711 s each on 16 vCPUs (AMD EPYC, Intel Xeon).", "LDA relaxation in VASP, 4 runs (22 atoms): 131 to 1,228 s each on 16 vCPUs (AMD EPYC).", "r²SCAN+rVV10 relaxation under constant forces in VASP, 3 runs (22 atoms): 1,364 to 3,008 s each on 16 vCPUs (AMD EPYC, Intel Xeon).", "r²SCAN+rVV10 levels on a fine mesh in VASP (22 atoms): 725 s on 16 vCPUs (AMD EPYC).", "PBEsol relaxation under constant forces in VASP, 2 runs (22 atoms): 187 to 213 s each on 16 vCPUs (Intel Xeon).", "PBEsol levels on a fine mesh in VASP, 3 runs (22 atoms): 207 to 428 s each on 16 vCPUs (AMD EPYC, Intel Xeon).", "HSE06 single point in VASP, 2 runs (22 atoms): 488 to 890 s each on 32 vCPUs (AMD EPYC).", "dielectric-dependent hybrid single point in VASP (22 atoms): 804 s on 32 vCPUs (AMD EPYC).", "a relaxation with the learned potential PET-MAD, 3 runs (22 atoms): 29 to 44 s each on 8 vCPUs (Intel Xeon).", "LDA forces on displaced atoms in VASP, 2 runs (22 atoms): 206 to 810 s each on 16 vCPUs (AMD EPYC, Intel Xeon)."]}